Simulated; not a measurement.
{"molecule": "SbI3", "what": "The cross section and rate for the ionisation of antimony triiodide by electrons, with its polarisability, in the gas", "formula": "I3Sb", "about": "Each species is calculated as one molecule in vacuum, in its lowest form found. Molecules are chosen to fill series, and some have never been made.", "series": ["The ions of MI3, in the gas", "The ions of SbX3, in the gas", "The ions of SbH₃₋ₙIₙ, in the gas", "The ions of SbCl₃₋ₙIₙ, in the gas", "The ions of SbIₙ, in the gas"], "method": {"structure": "The lowest form found of the neutral, a singlet, from starts that the learned potential OrbMol-v2 proposed. It was relaxed in ωB97X-D3(BJ), in PySCF.", "cross_section": "The binary-encounter-Bethe (BEB) model of Kim and Rudd (Phys. Rev. A 50, 3954), a formula with no fitted constant, on the binding and kinetic energies of Hartree–Fock orbitals from PySCF 2.15.1. Those are in def2-TZVP. The level with the largest share (91%) of the orbital that ωB97X-D3(BJ)'s ion lacks is moved to ωB97M-V's vertical ionisation energy, as is any that lies above that, and the others keep Hartree–Fock's energies, which are often too deep. The rates depend strongly on those levels, so they're rougher than the peak. It's the total over all the ions that a collision gives, but leaves out excitation followed by autoionisation. Orbitals of like energies are listed together. Atoms beyond Ne have that basis uncontracted, and SBKJC core potentials, after Huo and Kim (Chem. Phys. Lett. 319, 576). Ionisation from those cores is left out.", "on_G₀W₀'s_levels": "The same sum, on ωB97X-D3(BJ)'s orbitals in that basis, with their binding energies from PySCF's G₀W₀ (density-fitted, by analytic continuation), and with no level moved. Each estimates a band of the photoelectron spectrum, without spin–orbit coupling, though beyond about 20 eV a real band often breaks up into satellites. Levels that DFT puts deeper than 40 eV only keep DFT's energies, and are marked so. A level's make-up is Löwdin's, in the free atoms' orbitals.", "dipole_and_polarisability": "ωB97M-V without its VV10 term, in PySCF, with all electrons in x2c-TZVPPall and diffuse functions. The polarisability is the electronic part alone, from the dipole in small static fields."}, "checks_against_measurements": ["On 13 measured peak cross sections of main-group molecules (etchants, CO2 and halides of Si, Ga, Ge and Sn), BEB on Hartree–Fock's levels is off by a mean of 1.54 Å² (20.6%), and it misses the limits that were set beforehand (20% in values, 50% in their differences, and 85% of those with the right sign). Its mean signed error is -9.8%, and its largest is 3.71 Å². Its differences between related molecules are 38% off, and 10 of the 11 that are clearly not zero have the right sign. On those 13, BEB on G₀W₀'s levels is off by 22.7%, and misses the limits too. On 7 more (alcohols, oxides of nitrogen and C2H2), which are too few to judge, the two are off by 12.5% and 20.6%, or 16.1% and 19.5% with a rough value for SiMe4.", "The rates, and the cross sections away from the peak, aren't checked.", "On 240 measured photoelectron bands up to 20 eV, of 50 small closed-shell molecules with no metal (matched in order), G₀W₀ is off by a mean of 0.24 eV (1.6%) and at most 1.0 eV, which passes the limit of 3% that was set beforehand. On 58 measured first bands of closed shells, many with heavy atoms, G₀W₀ is off by a mean of 0.15 eV (1.3%) and at most 0.5 eV, which passes the limit of 3% that was set beforehand. Radicals' aren't checked.", "On 16 measured polarisabilities (of hydrides, halides, three metallocenes and OsO4), ωB97M-V is off by a mean of 0.31 Å³ (3.6%), which passes the limit of 6% that was set beforehand, as do its trends. It had no case like this one, so this counts as unchecked."], "vertical_ionisation_energy_eV": {"ωB97M-V": 9.01, "PBE0-D3(BJ)": 8.82, "r²SCAN-D4": 8.73, "B2GP-PLYP-D3(BJ)": 8.87, "CCSD(T)": 8.91}, "Hartree–Fock_orbitals_[binding_eV,kinetic_eV,electrons]": [[9.4, 13.6, 2, "moved to the ionisation energy"], [10.1, 14.0, 6], [10.9, 12.5, 4], [12.2, 10.5, 2], [12.8, 12.0, 4], [18.9, 10.3, 2], [24.4, 10.3, 4], [25.9, 7.9, 2]], "BEB_cross_section_Å²": {"10 eV": 0.265, "12 eV": 2.27, "15 eV": 6.33, "20 eV": 11.5, "30 eV": 17.1, "50 eV": 19.9, "70 eV": 19.4, "100 eV": 17.5, "200 eV": 12.6, "500 eV": 6.81, "1000 eV": 3.99}, "its_peak": {"eV": 53, "Å²": 19.9}, "BEB_rate_coefficient_for_Maxwellian_electrons_m³_per_s": {"kT = 2 eV": {"value": 1.1e-15, "with_the_methods'_highest_and_lowest_ionisation_energies": [1.1e-15, 1.2e-15]}, "kT = 3 eV": {"value": 7.8e-15, "with_the_methods'_highest_and_lowest_ionisation_energies": [7.8e-15, 8.1e-15]}, "kT = 5 eV": {"value": 4.3e-14, "with_the_methods'_highest_and_lowest_ionisation_energies": [4.3e-14, 4.4e-14]}, "kT = 10 eV": {"value": 1.8e-13, "with_the_methods'_highest_and_lowest_ionisation_energies": [1.8e-13, 1.9e-13]}}, "on_G₀W₀'s_levels": {"G₀W₀_levels_[binding_eV,kinetic_eV,electrons,make-up]": [[9.2, 13.9, 2, "70% I 5p"], [9.6, 14.2, 6, "99% I 5p"], [10.4, 12.6, 4, "99% I 5p"], [11.5, 10.6, 2, "62% I 5p, 31% Sb 5p"], [12.2, 12.1, 4, "67% I 5p, 27% Sb 5p"], [17.2, 10.7, 2, "49% Sb 5s, 28% I 5s"], [21.2, 10.5, 4, "90% I 5s"], [22.4, 7.9, 2, "66% I 5s, 25% Sb 5s"]], "BEB_cross_section_Å²": {"10 eV": 0.424, "12 eV": 2.95, "15 eV": 7.51, "20 eV": 13.1, "30 eV": 19.1, "50 eV": 21.8, "70 eV": 21.1, "100 eV": 19.0, "200 eV": 13.5, "500 eV": 7.28, "1000 eV": 4.26}, "its_peak": {"eV": 51, "Å²": 21.8}, "BEB_rate_coefficient_for_Maxwellian_electrons_m³_per_s": {"kT = 2 eV": 1.4e-15, "kT = 3 eV": 9.4e-15, "kT = 5 eV": 5e-14, "kT = 10 eV": 2.1e-13}, "agreement": "Its first level, at 9.24 eV, is 1% below ωB97M-V's vertical ionisation energy without its spin–orbit shift. Its peak is 10% above that on Hartree–Fock's levels, and its rate at kT = 3 eV is 20% above theirs."}, "in_ωB97M-V": {"dipole_moment_D": 1.43, "mean_polarisability_Å³": 22.6}, "atoms_in_ωB97X-D3(BJ)_Å": "Sb 0.000 0.000 0.000; I 2.194 -1.287 -0.786; I 1.114 2.376 0.455; I -0.065 -0.876 2.514", "run_times": ["ωB97X-D3(BJ) relaxations of a neutral species, with its vibrations, and its single points in four functionals and with spin–orbit coupling, and its ions at that structure, its Hartree–Fock orbitals and its dipole in small fields, in PySCF (4 atoms): 529 s on 8 vCPUs (AMD EPYC).", "ωB97X-D3(BJ) single points of a neutral and its cation, with the neutral's Hartree–Fock orbitals and G0W0 levels, in PySCF (4 atoms): 74 s on 8 vCPUs (AMD EPYC)."]}